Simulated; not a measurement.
{"formula": "Mg2Pt3CuSi4", "space_group": "P-4m2", "property": "Bader charges", "method": {"name": "r²SCAN, with Bader's analysis of the density", "program": "our DFT code", "known_error": "In our tests on over 100 crystals, our DFT code's and VASP's mean charges of an element differed by 0.01 e in the median, and by about 0.3 e at most, in perchlorates, where our DFT code's match a calculation with all the electrons."}, "notes": ["Sites are numbered by element in the order of the structure's list, and are given only where an element's atoms differ by 0.05 e or more.", "A Bader charge is not an oxidation state: in a salt it's usually smaller, and in an alloy it also counts how the atoms share the space.", "Our own script averages the atoms' charges, and gives any maximum of the density on a bond between two like atoms of a non-metal or metalloid to those atoms.", "Electrons between the atoms, as in an electride, count as an atom's unless the density has a maximum there.", "The values leave out spin–orbit coupling."], "values": {"mean_charges_e": {"Mg": 1.66, "Pt": -2.17, "Cu": -0.06, "Si": 0.81}, "charges_of_unlike_sites_e": {"Pt1": -1.71, "Pt2": -2.4, "Si1": 1.26, "Si2": 1.23, "Si3": 0.38}, "mean_basin_volumes_Å3": {"Mg": 6.3, "Pt": 27.0, "Cu": 13.0, "Si": 13.0}}, "structure": {"cell": {"a": 3.859, "c": 10.648}, "sites": [["Mg", "2g", 0, 0.5, 0.2349], ["Pt", "1a", 0, 0, 0], ["Pt", "2g", 0, 0.5, 0.6384], ["Cu", "1b", 0.5, 0.5, 0], ["Si", "1c", 0.5, 0.5, 0.5], ["Si", "1d", 0, 0, 0.5], ["Si", "2g", 0, 0.5, 0.862]], "relaxed_in": "r²SCAN", "starting_structure": "a calculated one from the Alexandria database"}, "ground_state": {"method": "r²SCAN", "program": "our DFT code", "energy_above_hull_meV_per_atom": 98, "magnetic_order": "none"}, "run_times": {"this_property": ["Our DFT code, r²SCAN single point with Bader charges (10 atoms, 588 k-points): 53 s on 4 vCPUs (Intel Xeon)."]}}